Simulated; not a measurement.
{"material": "amorphous Hf₀.₉Ti₀.₁O₂ on SiGe₃", "family": "amorphous insulators on silicon, germanium and other cubic channels", "design": {"channel": "SiGe3", "host": "Hf", "guest": "Ti", "share": 0.1, "nitrogen": 0}, "what": "one periodic stack of amorphous Hf₀.₉Ti₀.₁O₂ and SiGe₃(001), with two interfaces", "formula": "Hf36Ti4Ge64O96Si24", "method": "A stack is periodic, with two abrupt interfaces on SiGe₃(001), and has no native oxide, interlayer, hydrogen or fixed charge. The insulator has just enough extra anions to take the electrons of the faces' cut bonds. The channel is an unstrained, ordered cell of eight atoms, and not a random alloy. The insulator was melted and quenched between the faces by the learned potential PET-MAD, with every mass set to 25 u, under restraints that keep the channel whole, its back bonds free of anions, the anions apart and the film unpolarised. Then r²SCAN relaxed it for up to about eight steps at one k-point, with the channel's inner planes held, and lined up the two sides by the potentials at their atoms. The insulator's edges are medians over 6 cells of the glass alone, which PET-MAD quenched and r²SCAN relaxed. They are from PBE0 with 1/ε∞ of exact exchange, in one snapshot of PET-MAD's zero-point and 300 K vibrations. The channel's edges are HSE06's at r²SCAN's lattice, with the valence edge raised as spin–orbit coupling raises r²SCAN's. The code is our DFT code, but for the channel's lattice and spin–orbit shift and the glass's ε∞, which are VASP's.", "check_against_measurements": {"summary": "This method failed its check, against internal photoemission from one group on 12 channels and photoemission from seven groups on silicon. Between channels, a change in the insulator's conduction edge over the channel's valence edge was 0.68 eV off (root mean square), where 0.5 was allowed and predicting no change gives 0.70. A change of insulator was 0.69 eV off for electrons, against 0.64, and 0.87 for holes, against 0.92. Without silica, both were about twice as far off as predicting no change. Against internal photoemission, the conduction edges of insulators other than silica lay 0.5 eV too low on silicon, on average, and 0.5 eV too high on germanium. Barriers for holes were 0.7 eV too high on average, and Al₂O₃'s and HfO₂'s on silicon 0.9 to 2.3 eV too high. Nine of the alloy channels weren't compared, SiGe among them. The channel's gap, which the barrier for electrons subtracts, is unchecked, as are the density, the permittivity and the bonds.", "properties": {}}, "caveats": ["The potential feels no long-range field, and it sets where the ions near the interface end up, and so the interface's dipole. Melting eight pairs again in r²SCAN moved their mean barriers by up to 0.7 eV, and the standard errors leave that out.", "A stack has a gap if r²SCAN gives it over 0.3 eV at its one k-point. The others are averaged in, and the mean is unsound if they are the majority.", "By our own rule, a cell is partly crystallised if its cations' strongest Bragg peak is over half a perfect crystal's. Glassy ones have 0.15 to 0.4 of it, and some lie between.", "The hybrid's gaps of these glasses can miss those of real films by about 2 eV either way. Silica's is 9.9 eV against a measured 8.9 (Afanas'ev and Stesmans, 2000)."], "this_stack": {"electron_barrier_ev": 2.552, "hole_barrier_ev": 2.453, "r2scan_gap_at_one_k_point_ev": 0.996}, "mean_of_all_stacks": {"electron_barrier_ev": 2.162, "hole_barrier_ev": 2.843, "percent_with_a_gap": 100.0}, "partly_crystallised": false, "strongest_bragg_peak_of_the_cations": 0.335, "mean_atom_of_the_channel_faces": {"bonds_to_insulator_anions": 2.0, "bonds_to_insulator_cations": 0.0, "bonds_along_the_face": 0.0, "share_with_under_four_bonds": 0.0}, "largest_force_left_ev_angstrom": 0.098, "quench_ps": 13.8, "structure_from_learned_potential": {"lattice_angstrom": [[11.229, 0.0, 0.0], [0.0, 11.229, 0.0], [0.0, 0.0, 30.929]], "sites_fractional": [["Ge", 0.9991, 0.9766, 0.4584], ["Ge", 0.2578, 0.2625, 0.4486], ["Ge", 0.9959, 0.4893, 0.4526], ["Ge", 0.2907, 0.7837, 0.4533], ["Ge", 0.5036, 0.9899, 0.4529], ["Ge", 0.7891, 0.2722, 0.4648], ["Ge", 0.4736, 0.4652, 0.4582], ["Ge", 0.782, 0.762, 0.4547], ["Ge", 0.3787, 0.1216, 0.408], ["Ge", 0.3829, 0.6199, 0.4108], ["Ge", 0.8798, 0.1231, 0.4143], ["Ge", 0.8786, 0.6215, 0.4068], ["Si", 0.1293, 0.3816, 0.4051], ["Si", 0.1378, 0.8806, 0.4089], ["Si", 0.6345, 0.3717, 0.4156], ["Si", 0.6354, 0.8701, 0.4095], ["Si", 0.2523, 0.0024, 0.3632], ["Si", 0.2517, 0.5057, 0.3634], ["Si", 0.7517, 0.0018, 0.3661], ["Si", 0.7466, 0.4975, 0.3657], ["Ge", 0.0014, 0.2495, 0.3649], ["Ge", 0.0073, 0.7528, 0.3646], ["Ge", 0.5085, 0.2525, 0.3661], ["Ge", 0.5064, 0.7496, 0.3647], ["Ge", 0.1264, 0.1236, 0.3177], ["Ge", 0.3736, 0.3764, 0.3177], ["Ge", 0.1264, 0.6236, 0.3177], ["Ge", 0.3736, 0.8764, 0.3177], ["Ge", 0.6264, 0.1236, 0.3177], ["Ge", 0.8736, 0.3764, 0.3177], ["Ge", 0.6264, 0.6236, 0.3177], ["Ge", 0.8736, 0.8764, 0.3177], ["Ge", 0.0014, 0.9986, 0.2713], ["Ge", 0.2486, 0.2514, 0.2713], ["Ge", 0.0014, 0.4986, 0.2713], ["Ge", 0.2486, 0.7514, 0.2713], ["Ge", 0.5014, 0.9986, 0.2713], ["Ge", 0.7486, 0.2514, 0.2713], ["Ge", 0.5014, 0.4986, 0.2713], ["Ge", 0.7486, 0.7514, 0.2713], ["Ge", 0.3736, 0.1236, 0.2259], ["Ge", 0.3736, 0.6236, 0.2259], ["Ge", 0.8736, 0.1236, 0.2259], ["Ge", 0.8736, 0.6236, 0.2259], ["Si", 0.1264, 0.3764, 0.2259], ["Si", 0.1264, 0.8764, 0.2259], ["Si", 0.6264, 0.3764, 0.2259], ["Si", 0.6264, 0.8764, 0.2259], ["Si", 0.2486, 0.9986, 0.1815], ["Si", 0.2486, 0.4986, 0.1815], ["Si", 0.7486, 0.9986, 0.1815], ["Si", 0.7486, 0.4986, 0.1815], ["Ge", 0.0014, 0.2514, 0.1815], ["Ge", 0.0014, 0.7514, 0.1815], ["Ge", 0.5014, 0.2514, 0.1815], ["Ge", 0.5014, 0.7514, 0.1815], ["Ge", 0.1264, 0.1236, 0.1361], ["Ge", 0.3736, 0.3764, 0.1361], ["Ge", 0.1264, 0.6236, 0.1361], ["Ge", 0.3736, 0.8764, 0.1361], ["Ge", 0.6264, 0.1236, 0.1361], ["Ge", 0.8736, 0.3764, 0.1361], ["Ge", 0.6264, 0.6236, 0.1361], ["Ge", 0.8736, 0.8764, 0.1361], ["Ge", 0.9958, 0.0067, 0.0897], ["Ge", 0.2505, 0.2503, 0.0893], ["Ge", 0.0017, 0.5012, 0.09], ["Ge", 0.2435, 0.7559, 0.0914], ["Ge", 0.5075, 0.9981, 0.0885], ["Ge", 0.7506, 0.2461, 0.0897], ["Ge", 0.5005, 0.5041, 0.0911], ["Ge", 0.7457, 0.7523, 0.088], ["Ge", 0.3814, 0.1249, 0.0447], ["Ge", 0.3725, 0.6337, 0.0483], ["Ge", 0.8646, 0.1171, 0.04], ["Ge", 0.8802, 0.6305, 0.0447], ["Si", 0.1265, 0.3778, 0.0458], ["Si", 0.1292, 0.8905, 0.0482], ["Si", 0.6345, 0.3834, 0.0494], ["Si", 0.628, 0.8781, 0.0398], ["Si", 0.2643, 0.9936, 0.0031], ["Si", 0.2703, 0.489, 0.0084], ["Si", 0.7692, 0.9694, 0.9917], ["Si", 0.7792, 0.4796, 0.0069], ["Ge", 0.985, 0.2678, 0.0008], ["Ge", 0.9951, 0.7792, 0.0038], ["Ge", 0.495, 0.2788, 0.0031], ["Ge", 0.4657, 0.78, 0.9997], ["Hf", 0.8225, 0.1813, 0.7518], ["Hf", 0.7765, 0.6333, 0.5593], ["O", 0.5763, 0.1029, 0.8555], ["O", 0.6476, 0.7511, 0.677], ["O", 0.3961, 0.7499, 0.732], ["O", 0.2389, 0.8128, 0.8931], ["Hf", 0.1652, 0.4915, 0.8504], ["Hf", 0.6377, 0.9522, 0.7038], ["O", 0.4294, 0.2391, 0.6566], ["Hf", 0.2907, 0.9444, 0.8465], ["Hf", 0.394, 0.722, 0.8928], ["O", 0.1404, 0.9675, 0.811], ["Hf", 0.4419, 0.5632, 0.5657], ["Hf", 0.1134, 0.6591, 0.5464], ["O", 0.0025, 0.0849, 0.587], ["O", 0.1934, 0.2818, 0.6402], ["O", 0.9125, 0.3232, 0.7328], ["O", 0.6764, 0.2326, 0.7799], ["O", 0.2659, 0.5094, 0.6504], ["Ti", 0.0601, 0.7689, 0.9005], ["O", 0.243, 0.7494, 0.5062], ["O", 0.4043, 0.2202, 0.7779], ["Ti", 0.1048, 0.0467, 0.7327], ["Hf", 0.6008, 0.6197, 0.7192], ["Hf", 0.3179, 0.8752, 0.551], ["O", 0.5352, 0.1918, 0.5631], ["O", 0.7794, 0.2228, 0.5194], ["O", 0.4062, 0.7498, 0.5829], ["Hf", 0.3736, 0.4367, 0.9238], ["O", 0.6051, 0.0614, 0.4862], ["Ti", 0.4018, 0.3893, 0.7825], ["Hf", 0.3176, 0.8594, 0.6908], ["O", 0.765, 0.1029, 0.699], ["O", 0.4825, 0.7187, 0.9482], ["O", 0.5229, 0.5184, 0.7691], ["O", 0.805, 0.96, 0.5513], ["O", 0.9152, 0.6931, 0.8976], ["O", 0.244, 0.3386, 0.8988], ["O", 0.9396, 0.9048, 0.6329], ["Hf", 0.1871, 0.1716, 0.9129], ["O", 0.0013, 0.4289, 0.8736], ["Hf", 0.6638, 0.0717, 0.548], ["O", 0.4507, 0.864, 0.8623], ["O", 0.3652, 0.3706, 0.72], ["O", 0.731, 0.6852, 0.5003], ["O", 0.3646, 0.3584, 0.4739], ["Hf", 0.8877, 0.5827, 0.8494], ["Hf", 0.447, 0.7932, 0.7921], ["O", 0.5305, 0.5052, 0.8991], ["O", 0.7589, 0.5558, 0.7286], ["O", 0.2633, 0.5486, 0.5547], ["O", 0.7504, 0.4593, 0.8657], ["Hf", 0.7686, 0.8332, 0.79], ["O", 0.269, 0.0328, 0.6964], ["O", 0.9001, 0.857, 0.4731], ["O", 0.3064, 0.0863, 0.8821], ["Hf", 0.9323, 0.5127, 0.7323], ["O", 0.0801, 0.5613, 0.6028], ["O", 0.0469, 0.3161, 0.5627], ["O", 0.8774, 0.3832, 0.9906], ["O", 0.1623, 0.1851, 0.4836], ["O", 0.3576, 0.8938, 0.9861], ["O", 0.7076, 0.5148, 0.9635], ["O", 0.2742, 0.768, 0.8087], ["O", 0.4906, 0.3825, 0.832], ["Hf", 0.8632, 0.0768, 0.6406], ["O", 0.8529, 0.152, 0.8469], ["O", 0.9226, 0.2636, 0.6396], ["O", 0.0624, 0.1588, 0.868], ["O", 0.4873, 0.6621, 0.8381], ["Hf", 0.0599, 0.275, 0.6821], ["O", 0.2169, 0.7573, 0.657], ["O", 0.7601, 0.1638, 0.5975], ["O", 0.9502, 0.8266, 0.8018], ["Hf", 0.3611, 0.1788, 0.7136], ["O", 0.6774, 0.9887, 0.7728], ["O", 0.5118, 0.0762, 0.7229], ["O", 0.063, 0.4499, 0.6911], ["O", 0.3693, 0.3828, 0.9943], ["O", 0.8064, 0.8565, 0.7245], ["Hf", 0.8346, 0.7861, 0.664], ["O", 0.2654, 0.2782, 0.5561], ["Hf", 0.9301, 0.2719, 0.8877], ["Hf", 0.5955, 0.5291, 0.8302], ["Hf", 0.1937, 0.4142, 0.5933], ["Hf", 0.9639, 0.9084, 0.5651], ["O", 0.5186, 0.3065, 0.9448], ["Hf", 0.1186, 0.6155, 0.6666], ["Hf", 0.1329, 0.1531, 0.5463], ["O", 0.7649, 0.2467, 0.9145], ["O", 0.3919, 0.8958, 0.4833], ["Ti", 0.3994, 0.4206, 0.6639], ["O", 0.2546, 0.4361, 0.8007], ["O", 0.288, 0.052, 0.5697], ["O", 0.054, 0.9973, 0.5125], ["O", 0.1703, 0.2, 0.7332], ["O", 0.06, 0.565, 0.4959], ["O", 0.0204, 0.2411, 0.9447], ["O", 0.0869, 0.6516, 0.8469], ["Hf", 0.7216, 0.0697, 0.8835], ["O", 0.7162, 0.015, 0.9467], ["O", 0.0097, 0.0898, 0.6882], ["Hf", 0.8696, 0.3003, 0.5755], ["O", 0.4095, 0.9703, 0.7936], ["O", 0.8114, 0.4639, 0.5734], ["O", 0.4105, 0.4059, 0.5993], ["O", 0.9551, 0.5168, 0.7948], ["O", 0.8959, 0.3862, 0.4774], ["O", 0.7458, 0.662, 0.8211], ["Hf", 0.5799, 0.8115, 0.6122], ["Hf", 0.5481, 0.1114, 0.7912], ["O", 0.8791, 0.8782, 0.9857], ["O", 0.0881, 0.6402, 0.7372], ["O", 0.3036, 0.5602, 0.8815], ["O", 0.9429, 0.7223, 0.5547], ["O", 0.9369, 0.6467, 0.6752], ["O", 0.5497, 0.939, 0.5693], ["O", 0.516, 0.5226, 0.6742], ["O", 0.5988, 0.635, 0.5837], ["O", 0.9621, 0.0746, 0.7718], ["O", 0.2583, 0.5385, 0.9598], ["O", 0.2007, 0.0798, 0.9687], ["O", 0.6101, 0.7665, 0.7635], ["O", 0.0208, 0.9205, 0.8904], ["O", 0.1453, 0.8812, 0.7317], ["Hf", 0.664, 0.3986, 0.9193], ["O", 0.7915, 0.9356, 0.8473], ["Hf", 0.9735, 0.0029, 0.8346], ["O", 0.0792, 0.7407, 0.9586], ["Hf", 0.3924, 0.2055, 0.5928], ["O", 0.4781, 0.8934, 0.662], ["O", 0.1523, 0.8321, 0.5707], ["Hf", 0.1127, 0.7686, 0.7804], ["O", 0.7619, 0.7572, 0.6052], ["O", 0.5047, 0.5279, 0.5088], ["O", 0.712, 0.9513, 0.6449]]}, "structure_after_r2scan": {"lattice_angstrom": [[11.229, 0.0, 0.0], [0.0, 11.229, 0.0], [0.0, 0.0, 30.929]], "sites_fractional": [["Ge", 0.9873, 0.9715, 0.4545], ["Ge", 0.248, 0.2564, 0.4468], ["Ge", 0.9862, 0.4855, 0.4493], ["Ge", 0.2801, 0.7788, 0.4509], ["Ge", 0.4922, 0.9852, 0.4492], ["Ge", 0.7779, 0.2687, 0.4611], ["Ge", 0.4629, 0.4615, 0.4558], ["Ge", 0.77, 0.7578, 0.4514], ["Ge", 0.371, 0.1198, 0.4063], ["Ge", 0.3756, 0.6177, 0.4095], ["Ge", 0.8725, 0.1207, 0.4128], ["Ge", 0.8713, 0.6195, 0.4048], ["Si", 0.1237, 0.3788, 0.4043], ["Si", 0.1314, 0.8789, 0.4073], ["Si", 0.6265, 0.3705, 0.4148], ["Si", 0.6274, 0.8684, 0.4077], ["Si", 0.2485, 0.9992, 0.3616], ["Si", 0.2472, 0.502, 0.3623], ["Si", 0.7478, 0.9992, 0.3647], ["Si", 0.7424, 0.494, 0.3641], ["Ge", 0.9978, 0.2464, 0.3639], ["Ge", 0.0036, 0.7499, 0.3634], ["Ge", 0.5044, 0.2504, 0.365], ["Ge", 0.502, 0.7459, 0.3633], ["Ge", 0.1264, 0.1236, 0.3177], ["Ge", 0.3736, 0.3764, 0.3177], ["Ge", 0.1264, 0.6236, 0.3177], ["Ge", 0.3736, 0.8764, 0.3177], ["Ge", 0.6264, 0.1236, 0.3177], ["Ge", 0.8736, 0.3764, 0.3177], ["Ge", 0.6264, 0.6236, 0.3177], ["Ge", 0.8736, 0.8764, 0.3177], ["Ge", 0.0014, 0.9986, 0.2713], ["Ge", 0.2486, 0.2514, 0.2713], ["Ge", 0.0014, 0.4986, 0.2713], ["Ge", 0.2486, 0.7514, 0.2713], ["Ge", 0.5014, 0.9986, 0.2713], ["Ge", 0.7486, 0.2514, 0.2713], ["Ge", 0.5014, 0.4986, 0.2713], ["Ge", 0.7486, 0.7514, 0.2713], ["Ge", 0.3736, 0.1236, 0.2259], ["Ge", 0.3736, 0.6236, 0.2259], ["Ge", 0.8736, 0.1236, 0.2259], ["Ge", 0.8736, 0.6236, 0.2259], ["Si", 0.1264, 0.3764, 0.2259], ["Si", 0.1264, 0.8764, 0.2259], ["Si", 0.6264, 0.3764, 0.2259], ["Si", 0.6264, 0.8764, 0.2259], ["Si", 0.2486, 0.9986, 0.1815], ["Si", 0.2486, 0.4986, 0.1815], ["Si", 0.7486, 0.9986, 0.1815], ["Si", 0.7486, 0.4986, 0.1815], ["Ge", 0.0014, 0.2514, 0.1815], ["Ge", 0.0014, 0.7514, 0.1815], ["Ge", 0.5014, 0.2514, 0.1815], ["Ge", 0.5014, 0.7514, 0.1815], ["Ge", 0.1264, 0.1236, 0.1361], ["Ge", 0.3736, 0.3764, 0.1361], ["Ge", 0.1264, 0.6236, 0.1361], ["Ge", 0.3736, 0.8764, 0.1361], ["Ge", 0.6264, 0.1236, 0.1361], ["Ge", 0.8736, 0.3764, 0.1361], ["Ge", 0.6264, 0.6236, 0.1361], ["Ge", 0.8736, 0.8764, 0.1361], ["Ge", 0.9954, 0.0056, 0.0889], ["Ge", 0.2492, 0.2522, 0.089], ["Ge", 0.9992, 0.5024, 0.0894], ["Ge", 0.2433, 0.7552, 0.091], ["Ge", 0.5056, 0.9997, 0.0882], ["Ge", 0.7501, 0.2463, 0.0891], ["Ge", 0.4995, 0.5041, 0.0905], ["Ge", 0.7443, 0.7534, 0.0877], ["Ge", 0.377, 0.1243, 0.0434], ["Ge", 0.3707, 0.6326, 0.0464], ["Ge", 0.8642, 0.1176, 0.0379], ["Ge", 0.8752, 0.6299, 0.0428], ["Si", 0.1237, 0.3782, 0.0442], ["Si", 0.1258, 0.8859, 0.0463], ["Si", 0.632, 0.3824, 0.0477], ["Si", 0.6248, 0.8787, 0.0387], ["Si", 0.261, 0.9904, 0.0019], ["Si", 0.2675, 0.488, 0.0064], ["Si", 0.7655, 0.9703, 0.9902], ["Si", 0.7745, 0.479, 0.0044], ["Ge", 0.982, 0.2698, 0.9986], ["Ge", 0.9884, 0.7783, 0.001], ["Ge", 0.4911, 0.2784, 0.0016], ["Ge", 0.4643, 0.7795, 0.9978], ["Hf", 0.786, 0.1689, 0.7497], ["Hf", 0.7567, 0.6267, 0.5559], ["O", 0.5641, 0.0912, 0.8537], ["O", 0.6234, 0.7503, 0.6741], ["O", 0.3852, 0.7324, 0.7277], ["O", 0.2273, 0.7772, 0.891], ["Hf", 0.1634, 0.471, 0.8494], ["Hf", 0.6151, 0.9454, 0.7014], ["O", 0.3956, 0.2259, 0.6533], ["Hf", 0.2453, 0.9243, 0.8431], ["Hf", 0.39, 0.7094, 0.8912], ["O", 0.1283, 0.0012, 0.7975], ["Hf", 0.4215, 0.5549, 0.5639], ["Hf", 0.0962, 0.6549, 0.5441], ["O", 0.9803, 0.0768, 0.5833], ["O", 0.1575, 0.268, 0.6337], ["O", 0.8754, 0.3159, 0.7319], ["O", 0.6407, 0.2296, 0.7761], ["O", 0.2384, 0.4881, 0.6466], ["Ti", 0.0557, 0.7507, 0.8936], ["O", 0.2326, 0.7429, 0.5034], ["O", 0.3819, 0.2125, 0.7763], ["Ti", 0.088, 0.0308, 0.7319], ["Hf", 0.558, 0.6245, 0.7145], ["Hf", 0.3029, 0.8698, 0.5483], ["O", 0.5136, 0.1813, 0.5591], ["O", 0.7638, 0.2177, 0.5153], ["O", 0.3857, 0.7409, 0.58], ["Hf", 0.3672, 0.4267, 0.9216], ["O", 0.5917, 0.0583, 0.4825], ["Ti", 0.39, 0.3799, 0.7794], ["Hf", 0.2919, 0.8412, 0.6885], ["O", 0.7356, 0.0989, 0.6947], ["O", 0.4821, 0.7204, 0.946], ["O", 0.5064, 0.5133, 0.7662], ["O", 0.7836, 0.9476, 0.5458], ["O", 0.9034, 0.6898, 0.8867], ["O", 0.2351, 0.3284, 0.896], ["O", 0.9144, 0.8974, 0.6293], ["Hf", 0.1754, 0.1612, 0.9107], ["O", 0.9845, 0.4154, 0.859], ["Hf", 0.6437, 0.0616, 0.545], ["O", 0.4145, 0.8549, 0.8575], ["O", 0.3576, 0.3612, 0.7171], ["O", 0.717, 0.6786, 0.4962], ["O", 0.3583, 0.3502, 0.4709], ["Hf", 0.879, 0.5784, 0.8396], ["Hf", 0.4223, 0.7894, 0.7897], ["O", 0.5208, 0.5043, 0.8969], ["O", 0.7172, 0.5483, 0.7176], ["O", 0.2437, 0.5396, 0.553], ["O", 0.7395, 0.4577, 0.8603], ["Hf", 0.7533, 0.8319, 0.7862], ["O", 0.2477, 0.0149, 0.6986], ["O", 0.8919, 0.8492, 0.4682], ["O", 0.2805, 0.0678, 0.8774], ["Hf", 0.8842, 0.4981, 0.7218], ["O", 0.0552, 0.5533, 0.5981], ["O", 0.0212, 0.3072, 0.5574], ["O", 0.8737, 0.3837, 0.9884], ["O", 0.1504, 0.1762, 0.4801], ["O", 0.3544, 0.8918, 0.984], ["O", 0.7066, 0.5123, 0.9597], ["O", 0.2405, 0.7701, 0.8005], ["O", 0.4775, 0.3779, 0.8297], ["Hf", 0.8414, 0.0698, 0.6386], ["O", 0.8377, 0.1517, 0.8415], ["O", 0.8961, 0.2541, 0.6363], ["O", 0.0423, 0.1423, 0.8687], ["O", 0.4738, 0.6587, 0.8343], ["Hf", 0.0356, 0.2624, 0.6792], ["O", 0.1995, 0.747, 0.6493], ["O", 0.7388, 0.1522, 0.5932], ["O", 0.9348, 0.8218, 0.7948], ["Hf", 0.3379, 0.1681, 0.7119], ["O", 0.6668, 0.9943, 0.7701], ["O", 0.489, 0.0669, 0.7207], ["O", 0.0211, 0.4402, 0.6835], ["O", 0.365, 0.3809, 0.9921], ["O", 0.7837, 0.8536, 0.7209], ["Hf", 0.8121, 0.7797, 0.6615], ["O", 0.2435, 0.2742, 0.5519], ["Hf", 0.9178, 0.2657, 0.8834], ["Hf", 0.5815, 0.5253, 0.8261], ["Hf", 0.1621, 0.4038, 0.5887], ["Hf", 0.943, 0.9019, 0.5617], ["O", 0.5141, 0.3041, 0.9426], ["Hf", 0.1027, 0.6043, 0.6635], ["Hf", 0.1125, 0.1452, 0.5433], ["O", 0.7546, 0.2453, 0.9107], ["O", 0.3794, 0.8917, 0.479], ["Ti", 0.3774, 0.4114, 0.6599], ["O", 0.2414, 0.428, 0.7971], ["O", 0.2681, 0.0469, 0.5656], ["O", 0.0335, 0.995, 0.509], ["O", 0.1512, 0.1931, 0.7272], ["O", 0.0483, 0.5627, 0.4925], ["O", 0.0133, 0.2455, 0.9416], ["O", 0.0788, 0.6282, 0.8418], ["Hf", 0.7115, 0.0663, 0.8806], ["O", 0.7135, 0.0134, 0.9444], ["O", 0.9858, 0.081, 0.6858], ["Hf", 0.8459, 0.2923, 0.5726], ["O", 0.3873, 0.9626, 0.7905], ["O", 0.7894, 0.4571, 0.5695], ["O", 0.3986, 0.3953, 0.5965], ["O", 0.9384, 0.572, 0.7767], ["O", 0.8846, 0.3823, 0.4728], ["O", 0.7288, 0.6566, 0.8149], ["Hf", 0.5573, 0.8039, 0.6093], ["Hf", 0.5223, 0.1003, 0.79], ["O", 0.8746, 0.8787, 0.9823], ["O", 0.1347, 0.6219, 0.7268], ["O", 0.2997, 0.5466, 0.8785], ["O", 0.9239, 0.7161, 0.5512], ["O", 0.9226, 0.6475, 0.6782], ["O", 0.5265, 0.9293, 0.565], ["O", 0.4802, 0.5306, 0.6675], ["O", 0.5793, 0.6311, 0.5786], ["O", 0.9297, 0.0637, 0.7662], ["O", 0.2541, 0.5337, 0.9571], ["O", 0.1943, 0.0718, 0.9663], ["O", 0.5867, 0.7773, 0.7604], ["O", 0.0558, 0.9011, 0.8706], ["O", 0.1108, 0.8626, 0.7276], ["Hf", 0.6573, 0.4, 0.9156], ["O", 0.7837, 0.9331, 0.8446], ["Hf", 0.9611, 0.0033, 0.826], ["O", 0.0581, 0.7379, 0.9526], ["Hf", 0.3708, 0.2, 0.5884], ["O", 0.4471, 0.8819, 0.6577], ["O", 0.1335, 0.8292, 0.5655], ["Hf", 0.0852, 0.7285, 0.7718], ["O", 0.7422, 0.7453, 0.6036], ["O", 0.4861, 0.5245, 0.5068], ["O", 0.6864, 0.9437, 0.6413]]}, "definitions": "The barrier for holes is the channel's valence edge less the insulator's, and that for electrons is the insulator's conduction edge less the channel's. By our own rule, the glass's valence edge passes over one filled level for every 20 anions, which in oxides usually puts it 0.2 to 0.7 eV under the highest, and with nitrogen can put it further. Its conduction edge passes over up to as many empty levels that are spread over fewer than ten atoms.", "run_times": ["r²SCAN and HSE06 on the channel's crystal in our DFT code (8 atoms): 227 s on 16 vCPUs (AMD EPYC).", "melt, quench and vibrations of the glass with PET-MAD, 6 runs (99 atoms): 1,401 to 1,451 s each on 4 vCPUs (AMD EPYC).", "r²SCAN relaxation of the glass in our DFT code, 6 runs (99 atoms): 182 to 562 s each on 16 vCPUs (AMD EPYC).", "levels of the glass in our DFT code, once with HSE06 and twice with dielectric-dependent PBE0, 6 runs (99 atoms): 435 to 839 s each on 16 vCPUs (AMD EPYC, Intel Xeon).", "melt and quench of the insulator on the channel with PET-MAD, 10 runs (224 atoms): 720 to 3,553 s each on 16 vCPUs (AMD EPYC, Intel Xeon).", "r²SCAN relaxation of the stack in our DFT code, 10 runs (224 atoms): 289 to 1,115 s each on 16 vCPUs (AMD EPYC, Intel Xeon)."]}